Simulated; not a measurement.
{"formula": "SrWF5", "space_group": "C2/c", "property": "Bader charges", "method": {"name": "r²SCAN+U (U = 3 eV on W), with Bader's analysis of the density", "program": "our DFT code", "known_error": "In our tests on over 100 crystals, our DFT code's and VASP's mean charges of an element differed by 0.01 e in the median, and by about 0.3 e at most, in perchlorates, where our DFT code's match a calculation with all the electrons."}, "notes": ["A Bader charge is not an oxidation state: in a salt it's usually smaller, and in an alloy it also counts how the atoms share the space.", "Our own script averages the atoms' charges, and gives any maximum of the density on a bond between two like atoms of a non-metal or metalloid to those atoms.", "The values leave out spin–orbit coupling.", "The remaining notes are on the crystal's structure and ground state.", "The gap in r²SCAN+U may be too narrow, but a U on Mo or W can also open a gap in a crystal that is really a metal.", "The magnetic orders were compared without spin–orbit coupling, which is strong on W, and can change which is lowest.", "r²SCAN+U can choose the wrong magnetic order, or give one to a crystal that really has none."], "caution": "The crystal's structure or ground state is in some doubt; see the notes after the results.", "structure": {"cell": {"a": 9.651, "b": 7.013, "c": 8.029, "beta": 114.4}, "sites": [["Sr", "4e", 0, 0.4621, 0.25], ["W", "4a", 0, 0, 0], ["F", "4e", 0, 0.0935, 0.25], ["F", "8f", 0.0074, 0.295, 0.9741], ["F", "8f", 0.2318, 0.0222, 0.6186]], "relaxed_in": "r²SCAN+U (U = 3 eV on W)", "starting_structure": "a calculated one from the Alexandria database"}, "values": {"mean_charges_e": {"Sr": 1.75, "W": 2.24, "F": -0.8}, "mean_basin_volumes_Å3": {"Sr": 17.1, "W": 14.9, "F": 17.1}}, "ground_state": {"method": "r²SCAN+U", "program": "our DFT code", "energy_above_hull_meV_per_atom": 48, "magnetic_order": "antiferromagnetic"}, "notes_on_the_results": {"notes": ["The basins leave out 5% of the cell, where the density is under 0.001 electrons per bohr³.", "The remaining notes are on the crystal's structure and ground state.", "The lowest calculated mixture of competing phases rests on the fitted energy of W, with which that metal's compounds are usually off by 0.1 eV for each of its atoms, and seldom by over 0.3. Alloys and other metal-rich compounds of W are left out in r²SCAN+U, and one of them might lower the mixture."]}, "run_times": {"this_property": ["Our DFT code, r²SCAN+U single point with Bader charges (14 atoms, 192 k-points, spin-polarised): 38 s on 16 vCPUs (AMD EPYC)."]}}